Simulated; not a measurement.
{"formula": "Na2MnAuBr6", "space_group": "P1", "property": "band gap", "method": {"name": "HSE06, without phonons or spin–orbit coupling", "program": "dft", "known_error": "We have no test on such magnets, and in our tests on 44 magnetic insulators of 3d metals HSE06 missed the measured gap by 0.7 eV on average."}, "notes": ["The least direct gap is taken within one spin.", "HSE06's band edges were sought on its k-mesh, at points where the ground state's bands lie at or near their edges, and where its own levels pointed to a narrower gap. So a place that symmetry doesn't fix is usually taken from those bands, and is only rough.", "HSE06 can hold up moments and open a false gap in a compound that is really a metal, as many with one d electron or a mixed valence are.", "HSE06 with spin–orbit coupling isn't set up here for magnets.", "Spin–orbit coupling, which is left out, may change this gap.", "Coordinates of k are in the reciprocal axes of the conventional cell.", "The remaining notes are on the crystal's structure and ground state.", "r²SCAN+U+rVV10 can choose the wrong magnetic order, or give one to a crystal that really has none."], "caution": "The crystal's structure or ground state is in some doubt; see the notes after the results.", "values": {"band_gap_eV": 0.61, "gap_type": "indirect", "valence_top_at": "zone-boundary point k = (0.5, 0.5, 0.5)", "conduction_bottom_at": "near k = (0.37, 0.15, −0.16)", "least_direct_gap_eV": 0.68, "least_direct_gap_at": "zone-boundary point k = (0, 0.5, 0)", "band_gap_with_spin_orbit_eV": null, "sizes_of_the_largest_moments_within_atomic_spheres_μB": {"Mn": 4.09}}, "structure": {"cell": {"a": 7.082, "b": 6.935, "c": 7.221, "alpha": 65.2, "beta": 63.85, "gamma": 65.12}, "sites": [["Na", "1a", 0, 0, 0], ["Na", "1a", 0.4255, 0.4837, 0.5896], ["Mn", "1a", 0.6549, 0.6854, 0.9433], ["Au", "1a", 0.2316, 0.1313, 0.2422], ["Br", "1a", 0.3172, 0.5576, 0.191], ["Br", "1a", 0.4206, 0.0392, 0.7316], ["Br", "1a", 0.5938, 0.8704, 0.2356], ["Br", "1a", 0.7771, 0.4243, 0.7296], ["Br", "1a", 0.854, 0.306, 0.2478], ["Br", "1a", 1.0007, 0.7973, 0.7222]], "relaxed_in": "r²SCAN+U+rVV10 (U = 1.7 eV on Mn)", "starting_structure": "a calculated one from the Alexandria database"}, "ground_state": {"method": "r²SCAN+U+rVV10", "program": "dft", "energy_above_hull_meV_per_atom": 123, "band_gap_eV": 0.08, "band_gap_with_spin_orbit_eV": 0.0, "magnetic_order": "ferromagnetic"}, "notes_on_the_results": {"notes": ["Both edges belong to the majority spin.", "The remaining notes are on the crystal's structure and ground state.", "The crystal's relaxation moved far from the starting structure."]}, "run_times": {"this_property": ["HSE06 single point with band energies, 3 runs (10 atoms, 3×3×3 k-mesh, spin-polarised): from 51 s to 87 s (both of those: bands at 10 k-points) on 16 vCPUs (Intel Xeon), summing to 3.2 min.", "PBEsol+U single point, 2 runs (10 atoms, 12 k-points, spin-polarised): 13 s each on 4 vCPUs (Intel Xeon).", "PBEsol+U search for the lowest filling of the orbitals (10 atoms, 12 k-points, spin-polarised, light settings): 15 s on 4 vCPUs (Intel Xeon).", "Together these used 55 vCPU-minutes."]}}